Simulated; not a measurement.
{"formula": "Mg3WN4", "space_group": "Pmn2_1", "property": "point defect", "of": {"defect": "W vacancy"}, "method": {"name": "HSE06 supercell at one k-point, with the atoms held where r²SCAN left them after a search in PBEsol, and corrected for its size", "program": "VASP 6.6.1, with our DFT code for the band gap and the permittivities, and pydefect 0.10.1 for the correction", "known_error": "This sort of defect wasn't checked systematically, but donors' levels deeper than 0.1 eV were 0.3 eV from measured ones on average, and anion vacancies' 0.5 eV."}, "notes": ["Charges from +4 to −6 were calculated, in a supercell of 64 atoms whose images lie 10.3 Å apart. There, at one mean-value k-point, away from Γ, VASP relaxed 82 defect structures with PBEsol, and then, with r²SCAN, the best at each charge that the defect held. A relaxation stops, often at its first step in the second functional, once it is predicted to gain under 4 meV more in the first or 8 meV in the second, and that gain is counted. One that runs out of steps may have up to 50 meV left. The size correction (after Kumagai and Oba) uses a static permittivity of 8.0 to 9.9 by axis.", "The remaining notes are on the crystal's structure and ground state.", "The gap in r²SCAN is typically 20 to 30% too narrow, by our tests."], "caution": "Some of these results are doubtful; see the notes after them.", "structure": {"cell": {"a": 6.734, "b": 5.821, "c": 5.243}, "sites": [["Mg", "2a", 0, 0.1622, 0], ["Mg", "4b", 0.2477, 0.3312, 0.4994], ["W", "2a", 0, 0.8295, 0.4911], ["N", "2a", 0, 0.1361, 0.5978], ["N", "2a", 0, 0.8271, 0.1378], ["N", "4b", 0.2308, 0.6772, 0.5986]], "relaxed_in": "r²SCAN", "starting_structure": "a calculated one from the Open Quantum Materials Database"}, "values": {"host_band_gap_eV": 4.83, "stable_charges": [2, 1, 0, -1, -2, -5], "further_charges_may_be_stable": true, "transition_levels": [{"charges": "+2/+1", "above_valence_band_eV": 2.01, "below_conduction_band_eV": 2.81}, {"charges": "+1/0", "above_valence_band_eV": 2.66, "below_conduction_band_eV": 2.16}, {"charges": "0/-1", "above_valence_band_eV": 3.58, "below_conduction_band_eV": 1.25}, {"charges": "-1/-2", "above_valence_band_eV": 3.8, "below_conduction_band_eV": 1.03}, {"charges": "-2/-5", "above_valence_band_eV": 4.57, "below_conduction_band_eV": 0.26}]}, "ground_state": {"method": "r²SCAN", "program": "our DFT code", "energy_above_hull_meV_per_atom": 0, "magnetic_order": "none"}, "notes_on_the_results": {"notes": ["VASP then ran HSE06 on ten of the defect's structures and on the perfect cell, with the atoms held. Those are the states that were stable in r²SCAN or might become so, and the hybrid hasn't tested any other charge. The valence-band top is the perfect cell's highest level, moved by r²SCAN's step from its k-point to the true top, and the gap of 4.8 eV is HSE06's by our DFT code. These values leave out spin–orbit coupling, which narrows the ground state's gap by 0.06 eV.", "As the Fermi level rises through the gap, the defect's charge goes from +2 to +1, then 0, then −1, then −2, then −5. (+2/+1) lies 2.01 eV above the valence-band top and 2.81 eV below the conduction-band bottom. (+1/0) lies 2.66 eV above the valence-band top and 2.16 eV below the conduction-band bottom. (0/−1) lies 3.58 eV above the valence-band top and 1.25 eV below the conduction-band bottom. (−1/−2) lies 3.80 eV above the valence-band top and 1.03 eV below the conduction-band bottom. (−2/−5) lies 4.57 eV above the valence-band top and 0.26 eV below the conduction-band bottom. It takes more than one electron at once (negative U), and there the charge −3 lies 0.30 eV higher and −4 lies 0.12 eV higher.", "Counting from the valence-band top, the study from r²SCAN's energies, in the same gap, has (+3/+2) at 0.03 eV; (+2/+1) at 1.96 eV; (+1/0) at 2.73 eV; (0/−1) at 3.35 eV; (−1/−2) at 3.85 eV; (−2/−4) at 4.35 eV; (−4/−5) at 4.50 eV.", "At a charge of −5, with one unpaired electron and 86% of the atoms' spin on one N, its 4 nearest N (at first 1.87 Å away) move by 0.2 to 0.8 Å outwards. At a charge of −2, one N atom nearby moves 2.1 Å, into the empty site, and then has 2 N at 1.36 Å. At a charge of −1, with one unpaired electron and 47% of the atoms' spin on three Mg and two N, one N atom nearby moves 2.0 Å, into the empty site, and then has 2 N at 1.34 Å. At a charge of 0, one N atom nearby moves 2.6 Å, into the empty site, and then has 3 N at 1.35 to 1.38 Å. At a charge of +1, with one unpaired electron, one N atom nearby moves 2.5 Å, into the empty site, and then has 3 N at 1.37 Å.", "At a charge of −2, HSE06 leaves a force of 1.3 eV/Å, net of any in the perfect cell, on an atom, so that state might gain up to some tenths of an eV by relaxing.", "At a charge of −4 or above, the vacancy's holes can bond the anions around it in many ways. So further starting structures brought those anions together, or moved one towards the empty site. The most promising new structures, if any, were also relaxed in r²SCAN, and count where it finds them clearly lower. A still lower one isn't ruled out. That near the conduction-band bottom, and at so high a charge, (−2/−5) may not lie in the gap at all, given the error of the correction for the cell's size. At a charge of −5 the correction for the cell's size is 6.8 eV. It takes the charge as a point, and hasn't been tested here at so high a charge, so what rests on that state is less sure than usual.", "At a charge of 0 and +1 it has in effect become N on W's site beside a vacancy of N. No barrier to that change was calculated, so a plain vacancy may persist, with other levels. Only the nearest neighbours are listed, so longer bonds may be left out.", "The study in r²SCAN has these doubts, which the hybrid hasn't tested. With the Fermi level at the conduction-band bottom, Mg on W's site and a distant vacancy of Mg together cost 5.7 eV less, so there this vacancy may turn into such a pair.", "The charge −1 is stable by only 0.11 eV, which is within this method's error, so it may not be stable at all. In the study in r²SCAN, the last electron at a charge of −5 is bound hardly more deeply, if at all, than one that traps itself in the perfect crystal, which gains 0.37 eV with its self-interaction avoided. So it may belong or pass to the host, and that charge may not be stable. HSE06 often makes so wide a gap too narrow, by a few tenths of an eV or, in the widest, by over 2 eV, so levels may lie further from one edge or both than is given, and one just inside the true gap may be missed."]}, "run_times": {"this_property": ["Our DFT code, r²SCAN single point (16 atoms, 48 k-points): 9 s on 4 vCPUs (Intel Xeon 6975P-C).", "Our DFT code, HSE06 single point with band energies (16 atoms, 36 k-points, bands at 8 k-points): 68 s on 16 vCPUs (AMD EPYC).", "Our DFT code, r²SCAN single point with band energies (16 atoms, 108 k-points, bands at 4 k-points): 16 s on 4 vCPUs (Intel Xeon 6975P-C).", "Our DFT code, r²SCAN DFPT Γ-point phonons, permittivity and Born charges with their ground state (16 atoms, 48 k-points, further k-points of its own for the field's response): 95 s on 4 vCPUs (Intel Xeon Platinum 8488C).", "pydefect, finite-size charge corrections, 101 runs: 2 to 4 s each on 4 vCPUs, summing to 3.7 min.", "Its runs, timed or not, include those on the perfect crystal, and the semilocal search for the defect's structures."]}}